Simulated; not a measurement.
{"formula": "TiTaMoMn", "space_group": "P4mm", "property": "relaxed structure and formation energy", "method": {"name": "r²SCAN", "program": "dft", "known_error": "On magnetic metals in our tests, it missed measured formation enthalpies by 0.08 eV per atom and volumes by 2% on average. Its competing phases and elements may have used any of our builds. Put on one zero, their energies agreed within 0.13 meV per atom in nine of ten, but about one magnetic run in fifty ended in another state."}, "notes": ["A learned potential took the relaxation's first steps, and DFT finished it. No distortion of lower symmetry was looked for, except any that an order of spins or orbitals brings, so the crystal may be unstable against one.", "The values with spin–orbit coupling rest on a further run, with no atom moved and the spins started along c. All the others leave it out.", "The hull is built from a list of measured and predicted phases of these elements, in the same method. Most of those were relaxed by a learned potential and then loosely by DFT, which in a few left the potential's cell as it was.", "In our tests the cohesive energies of 22 transition metals missed by 0.4 eV per atom on average, and a compound carries its elements' errors in proportion.", "The states at the Fermi level are averaged over about 0.1 eV.", "Our list of phases has no other structure of this formula, so none was compared.", "r²SCAN can give a metal moments that are too large, or that the real one lacks, and can choose the wrong order."], "structure": {"cell": {"a": 3.184, "c": 6.241}, "sites": [["Ti", "1a", 0, 0, 0], ["Ta", "1a", 0, 0, 0.5089], ["Mo", "1b", 0.5, 0.5, 0.7577], ["Mn", "1b", 0.5, 0.5, 0.2569]], "relaxed_in": "r²SCAN", "before_relaxation": {"source": "a calculated one from the Alexandria database", "space_group": "P4mm", "cell": {"a": 3.112, "c": 6.256}, "sites": [["Ti", "1a", 0, 0, 0], ["Ta", "1a", 0, 0, 0.4762], ["Mo", "1b", 0.5, 0.5, 0.7442], ["Mn", "1b", 0.5, 0.5, 0.2392]]}}, "values": {"formation_energy_eV_per_atom": -0.085, "energy_above_hull_meV_per_atom": 76, "cohesive_energy_eV_per_atom": 5.46, "band_gap_eV": 0.0, "states_at_fermi_level_per_eV_per_atom": 1.02, "unenhanced_sommerfeld_coefficient_mJ_per_K2_per_mol_of_atoms": 2.4, "density_g_per_cm3": 9.96, "volume_Å3_per_atom": 15.82, "magnetic_order": "antiferromagnetic", "kind_of_order_is_decided_in_this_method": true, "net_moment_μB_per_formula_unit": 0.0, "formation_energy_with_spin_orbit_eV_per_atom": -0.089, "band_gap_with_spin_orbit_eV": 0.0, "states_at_fermi_level_with_spin_orbit_per_eV_per_atom": 1.02, "dimensions_of_bonding": 3, "is_polar": true, "nearest_neighbours_Å": {"Ti–Mo": 2.71, "Ta–Mo": 2.73, "Ta–Mn": 2.75}, "neighbours": {"Ti": "4 Mo at 2.71 Å, 4 Mn at 2.76 Å, 2 Ta at 3.06 and 3.18 Å and 4 Ti at 3.18 Å", "Ta": "4 Mo at 2.73 Å, 4 Mn at 2.75 Å, 2 Ti at 3.06 and 3.18 Å and 4 Ta at 3.18 Å", "Mo": "4 Ti at 2.71 Å, 4 Ta at 2.73 Å, 2 Mn at 3.12 and 3.13 Å and 4 Mo at 3.18 Å", "Mn": "4 Ta at 2.75 Å, 4 Ti at 2.76 Å, 2 Mo at 3.12 and 3.13 Å and 4 Mn at 3.18 Å"}, "lowest_mixture_of_other_formulas": [{"formula": "TaMo", "space_group": "Pm-3m", "share_of_atoms": 0.5, "formation_energy_eV_per_atom": -0.199, "structure_is_from": "OQMD"}, {"formula": "TiMn", "space_group": "Pm-3m", "share_of_atoms": 0.5, "formation_energy_eV_per_atom": -0.124, "structure_is_by_analogy": true}], "energy_above_that_mixture_meV_per_atom": 76}, "notes_on_the_results": {"notes": ["The formation energy is relative to ω-Ti (lower in r²SCAN than its usual form), bcc Ta, bcc Mo and antiferromagnetic δ-Mn (lower in r²SCAN than its usual form)."]}, "run_times": {"relaxation_and_ground_state": ["The learned potential PET-OMat, first guess at the structure, which DFT may not use (4 atoms): 12 s on 4 vCPUs (AMD EPYC).", "r²SCAN single point, 15 runs: from 9 s (4 atoms, 512 k-points, light settings) to 67 s (8 atoms, 676 k-points, spin-polarised) on 4 vCPUs, summing to 7.4 min.", "r²SCAN single point (16 atoms, 128 k-points, spin-polarised, light settings): 22 s on 16 vCPUs (Intel Xeon).", "r²SCAN relaxation, 2 runs (4 atoms): 22 s (576 k-points, 6 steps) and 26 s (512 k-points, spin-polarised, 7 steps) on 4 vCPUs.", "r²SCAN relaxation, 4 runs: from 12 s (8 atoms, 676 k-points, spin-polarised, 5 steps) to 41 s (4 atoms, 3,388 k-points, spin-polarised, 6 steps) on 16 vCPUs, summing to 96 s.", "r²SCAN single point, 5 runs (spin-polarised, light settings): from 14 s (4 atoms, 486 k-points) to 38 s (8 atoms, 243 k-points) on 4 vCPUs, summing to 2.2 min.", "r²SCAN single point with band energies (8 atoms, 676 k-points, bands at 198 k-points, spin-polarised): 30 s on 16 vCPUs (Intel Xeon).", "r²SCAN single point with density of states (8 atoms, 243 k-points, 1,944-point k-mesh for the density of states, spin-polarised): 16 s on 16 vCPUs (Intel Xeon).", "r²SCAN+SOC single point with density of states (8 atoms, 243 k-points, 1,944-point k-mesh for the density of states): 31 s on 16 vCPUs (Intel Xeon).", "Together these used 94 vCPU-minutes."]}}